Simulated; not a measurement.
{"formula": "Tl2PbZrS4", "space_group": "C2/c", "property": "electric field gradients and quadrupole couplings", "method": {"name": "r²SCAN+rVV10", "program": "dft", "known_error": "In our tests on 74 crystals, 83 quadrupole couplings of various elements lay typically 10% from the measured ones, and within 25% four times in five, though small ones can be far off."}, "notes": ["The gradients are for atoms at rest. Vzz is the tensor's principal value of largest size. A coupling is the size of eQVzz/h, for the isotope's tabulated quadrupole moment Q (Stone, IAEA, INDC(NDS)-0833, 2021). A site's number counts its element's sites in the structure's order.", "Spin–orbit coupling is left out, which can move the gradients at and beside Tl and Pb. In our tests it moved some heavy elements' by next to nothing, and Bi's in Bi₂Se₃ by over half.", "We haven't compared a gradient at Tl and Pb with measurement, so the known error doesn't cover it.", "The remaining notes are on the crystal's structure and ground state.", "Without spin–orbit coupling, the gap in r²SCAN+rVV10 of a compound of Pb, Bi or Po can be far wider than the real one, as it is in PbTe and Bi₂Te₃.", "With spin–orbit coupling a gap in r²SCAN+rVV10 is usually too narrow, so it needn't be nearer the real one than the gap without."], "caution": "Some of these results are doubtful; see the notes after them.", "structure": {"cell": {"a": 15.431, "b": 8.226, "c": 6.776, "beta": 109.09}, "sites": [["Tl", "8f", 0.2492, 0.1257, 0.2324], ["Pb", "4e", 0, 0.8767, 0.25], ["Zr", "4e", 0, 0.3778, 0.25], ["S", "8f", 0.0971, 0.396, 0.0024], ["S", "8f", 0.107, 0.1606, 0.4651]], "relaxed_in": "r²SCAN+rVV10", "starting_structure": "a measured one from the Crystallography Open Database"}, "values": {"sites": {"Tl": {"Vzz_1e21_V_per_m2": -6.58, "asymmetry": 0.95}, "Pb": {"Vzz_1e21_V_per_m2": 3.91, "asymmetry": 0.29}, "Zr": {"Vzz_1e21_V_per_m2": 0.65, "asymmetry": 0.06, "isotope": "91Zr", "quadrupole_coupling_size_MHz": 2.76, "highest_NQR_line_MHz": 0.828}, "S1": {"Vzz_1e21_V_per_m2": 3.32, "asymmetry": 0.33, "Vzz_axis": "at 86° to its shortest bond (to Zr)", "isotope": "33S", "quadrupole_coupling_size_MHz": 5.57, "highest_NQR_line_MHz": 2.84}, "S2": {"Vzz_1e21_V_per_m2": -3.49, "asymmetry": 0.51, "Vzz_axis": "towards a neighbouring Zr", "isotope": "33S", "quadrupole_coupling_size_MHz": 5.86, "highest_NQR_line_MHz": 3.05}}}, "ground_state": {"method": "r²SCAN+rVV10", "program": "dft", "energy_above_hull_meV_per_atom": 0, "magnetic_order": "none"}, "notes_on_the_results": {"notes": ["By Löwdin's projections, S1's p orbital along the axis of Vzz holds 1.52 electrons, and the two across it 1.59 each on average; S2's p orbital along the axis of Vzz holds 1.60 electrons, and the two across it 1.53 each on average. These counts move charge from anions to cations, so they compare only between sites with like neighbours, and to about 0.03 electron. In our tests an imbalance of under 0.2 electron followed the gradient poorly.", "Where the asymmetry is near 1, Vzz's sign and axis say little."]}, "run_times": {"this_property": ["r²SCAN+rVV10 single point with electric field gradients (16 atoms, 120 k-points): 14 s on 16 vCPUs (AMD EPYC).", "r²SCAN+rVV10 single point (16 atoms, 120 k-points): 17 s on 16 vCPUs (AMD EPYC).", "Together these used 8.3 vCPU-minutes."]}}